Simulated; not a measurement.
{"material": "amorphous Zn₆₄Sn₂₉Ga₇ oxide", "family": "amorphous oxide semiconductors", "design": {"base": "Zn", "second": "Sn", "second_percent": 29, "third": "Ga", "third_percent": 7, "fourth": null, "fourth_percent": 0}, "nominal_atomic_percent": {"Ga": 3.01, "O": 56.99, "Sn": 12.47, "Zn": 27.53}, "method": "One cell of this glass, which learned potentials quenched from the melt and DFT then relaxed. One cell's values scatter about the glass's. Springs kept the hot anions from pairing. So fast a quench leaves more disorder than a real glass has, and the composition may really crystallise or unmix. VASP then calculated the cells in r²SCAN+rVV10 at one k-point, without spin. A cell counts as relaxed if no force is over 0.15 eV/Å. A learned potential proposes how the ions follow a strain or a field, and directions in which it slides are pinned. That can leave one cell's modulus a fifth too high. The moduli are Voigt's averages, an upper bound. Neighbours are counted within 1.32 times the cation's usual distance to its three nearest anions, and their means are over the cations. The mean bond length averages each kind of bond's median. The formation energy is from the elements' crystals and molecules, whose runs had their own cutoff and k-meshes, with no correction. The electrons' responses are plain r²SCAN's. ε∞ is from our DFT code, by perturbation theory on a 3×3×3 mesh, with the cells as VASP had relaxed them. The ions' part of κ is VASP's, with Born charges from a finite field at one k-point. The spectrum is VASP's, of independent electrons on a 3×3×3 mesh, with the empty bands raised by HSE06's shift. Tauc's line is fitted where α is 30,000 to 200,000 per cm, and no gap is given where it ends well below the cells' lowest transitions. The index is at 633 nm, from our DFT code's ε∞, with that spectrum's dispersion.", "check_against_measurements": {"summary": "Against measurements on dense films and bulk glasses of oxides and oxynitrides, this method's mean error, and its root-mean-square error in a change, were: density 1% low and 5% (45 cases); Young's modulus 18% low and 21% (29 cases); index 1% high and 3% (34 cases); dielectric constant κ 3% low and 37% (76 cases); Tauc gap 13% low and 23% (31 cases, and 1 with no value). Over amorphous materials of all sorts, they were 1% high and 2% for 50 bond lengths, and 1% high and 13% for 53 coordination numbers. No formation energy or thermal conductivity was compared. Those cases had ε∞ from VASP's finite field at one k-point, so the index and κ with our DFT code's ε∞ haven't been compared with measurements.", "properties": {"density": {"bar": "met", "least_change_taken_as_resolved": "12%"}, "Young's modulus": {"bar": "missed, with an error in a change of 21% (23% among films), against a bar of 11% and 64% for predicting no change", "least_change_taken_as_resolved": "26%"}, "refractive index": {"bar": "missed, with an error in a change of 4.1% among films, against a bar of 3.5% and 19% for predicting no change", "least_change_taken_as_resolved": "7%"}, "dielectric constant κ": {"bar": "missed, with an error in a change of 37% (45% among films), against a bar of 15% and 90% for predicting no change", "least_change_taken_as_resolved": "57%"}, "mean bond length": {"bar": "missed, with an error in a change of 2.7% among films, against a bar of 2% and 22% for predicting no change", "least_change_taken_as_resolved": "4%"}, "mean coordination number": {"bar": "missed, with an error in a change of 13% (15% among films), against a bar of 10% and 69% for predicting no change", "least_change_taken_as_resolved": "17%"}}}, "atoms_in_the_cell": {"Ga": 2, "O": 57, "Sn": 13, "Zn": 28}, "density_g_per_cm3": 5.847, "youngs_modulus_gpa": 82.462, "mean_coordination": 4.744, "mean_bond_length_angstrom": 2.014, "formation_energy_ev_per_atom": -1.631, "static_dielectric_constant": 14.893, "refractive_index": 2.119, "bulk_modulus_gpa": 72.125, "shear_modulus_gpa": 31.487, "electronic_dielectric_constant": 4.22, "hse06_gap_between_levels_at_gamma_ev": 2.079, "failures": [], "structure_from_the_learned_potential": {"cubic_cell_side_angstrom": 10.792, "positions_angstrom": {"Ga": [[8.128, 5.905, 9.8], [5.006, 4.02, 4.614]], "O": [[10.745, 7.466, 7.82], [4.664, 2.284, 5.312], [2.255, 0.001, 4.515], [10.096, 4.674, 7.449], [1.147, 5.955, 2.236], [1.999, 1.409, 2.22], [6.83, 10.402, 5.675], [4.886, 9.716, 3.775], [9.361, 1.8, 7.994], [7.876, 4.07, 9.252], [5.397, 8.223, 10.248], [8.226, 9.222, 3.31], [5.915, 10.359, 1.136], [6.403, 7.705, 5.673], [3.14, 7.264, 3.6], [10.574, 0.745, 4.106], [6.099, 7.148, 2.652], [4.677, 1.546, 2.635], [9.891, 6.118, 10.187], [0.49, 3.59, 2.685], [6.426, 4.358, 3.601], [3.475, 6.741, 0.541], [0.477, 8.163, 0.703], [2.245, 5.834, 8.743], [1.222, 5.775, 5.43], [7.34, 1.384, 3.266], [8.133, 1.36, 0.276], [7.519, 5.178, 6.737], [0.453, 8.61, 3.32], [9.084, 9.874, 9.027], [3.616, 4.091, 3.306], [8.319, 9.034, 0.512], [9.401, 10.031, 6.179], [9.077, 6.492, 2.356], [0.945, 0.013, 7.581], [6.846, 5.738, 0.304], [6.916, 2.104, 7.004], [10.096, 10.444, 1.805], [2.298, 8.528, 9.142], [7.582, 7.228, 8.532], [4.57, 2.895, 8.711], [1.981, 8.519, 6.064], [8.524, 3.861, 1.928], [5.766, 3.065, 0.613], [4.562, 7.804, 7.511], [5.035, 5.58, 8.848], [6.535, 10.304, 8.358], [2.56, 9.573, 1.76], [9.372, 7.32, 5.334], [1.68, 3.138, 5.022], [0.414, 1.058, 10.443], [2.737, 3.462, 0.268], [4.695, 5.514, 5.646], [10.551, 3.714, 0.015], [1.42, 3.26, 8.287], [9.088, 3.118, 5.269], [4.069, 0.004, 6.99]], "Sn": [[2.168, 7.601, 1.821], [1.117, 10.52, 2.835], [1.098, 2.587, 0.91], [5.023, 1.701, 7.274], [8.467, 3.43, 7.234], [9.525, 0.0, 10.703], [1.836, 4.862, 3.746], [6.462, 1.445, 1.446], [7.148, 8.937, 9.618], [9.646, 8.283, 1.965], [3.79, 7.216, 9.346], [8.061, 8.796, 5.288], [5.912, 6.286, 7.125]], "Zn": [[2.58, 9.755, 7.698], [0.429, 1.646, 8.495], [4.148, 10.527, 2.039], [10.659, 2.678, 4.308], [5.755, 0.635, 4.37], [9.249, 6.375, 6.997], [5.91, 4.053, 9.753], [7.354, 5.523, 2.25], [8.08, 0.405, 7.338], [8.876, 0.308, 3.392], [6.376, 9.043, 2.523], [2.997, 1.834, 4.141], [0.468, 7.625, 5.013], [1.001, 4.085, 6.594], [5.509, 9.421, 6.867], [5.014, 6.904, 4.206], [0.583, 0.07, 5.738], [1.812, 6.912, 7.165], [3.013, 3.975, 9.143], [8.616, 3.25, 0.096], [4.105, 3.237, 1.593], [10.176, 5.071, 1.591], [7.994, 3.3, 3.736], [3.267, 9.037, 4.677], [0.238, 4.751, 9.207], [10.414, 9.318, 7.7], [5.403, 6.889, 0.897], [0.489, 7.534, 9.69]]}}, "structure_relaxed_by_dft": {"cubic_cell_side_angstrom": 10.791, "positions_angstrom": {"Ga": [[8.126, 5.916, 9.797], [5.004, 4.01, 4.628]], "O": [[10.748, 7.461, 7.802], [4.67, 2.264, 5.317], [2.254, 10.788, 4.502], [10.097, 4.659, 7.455], [1.139, 5.963, 2.262], [2.006, 1.413, 2.206], [6.846, 10.395, 5.68], [4.894, 9.731, 3.774], [9.358, 1.795, 8.005], [7.877, 4.076, 9.244], [5.379, 8.225, 10.253], [8.233, 9.212, 3.313], [5.921, 10.363, 1.122], [6.4, 7.698, 5.681], [3.157, 7.283, 3.597], [10.574, 0.746, 4.1], [6.101, 7.151, 2.657], [4.676, 1.553, 2.621], [9.892, 6.139, 10.177], [0.496, 3.587, 2.687], [6.427, 4.352, 3.607], [3.464, 6.738, 0.545], [0.474, 8.157, 0.701], [2.224, 5.848, 8.751], [1.23, 5.781, 5.44], [7.339, 1.376, 3.274], [8.124, 1.358, 0.265], [7.518, 5.178, 6.747], [0.454, 8.613, 3.312], [9.078, 9.865, 9.025], [3.622, 4.109, 3.312], [8.312, 9.029, 0.514], [9.417, 10.01, 6.169], [9.067, 6.488, 2.347], [0.945, 0.015, 7.578], [6.839, 5.738, 0.302], [6.918, 2.104, 6.998], [10.092, 10.446, 1.797], [2.295, 8.549, 9.168], [7.551, 7.241, 8.527], [4.58, 2.888, 8.71], [1.981, 8.529, 6.06], [8.524, 3.841, 1.932], [5.771, 3.076, 0.615], [4.549, 7.8, 7.518], [5.009, 5.569, 8.854], [6.523, 10.316, 8.353], [2.555, 9.575, 1.748], [9.367, 7.294, 5.311], [1.687, 3.134, 5.026], [0.406, 1.075, 10.447], [2.741, 3.488, 0.269], [4.69, 5.504, 5.669], [10.556, 3.739, 0.023], [1.439, 3.262, 8.293], [9.085, 3.104, 5.282], [4.066, 10.784, 6.977]], "Sn": [[2.163, 7.603, 1.828], [1.11, 10.529, 2.82], [1.105, 2.602, 0.906], [5.032, 1.677, 7.284], [8.464, 3.425, 7.239], [9.524, 0.005, 10.695], [1.834, 4.856, 3.756], [6.465, 1.456, 1.455], [7.126, 8.95, 9.631], [9.641, 8.279, 1.958], [3.777, 7.219, 9.352], [8.065, 8.78, 5.285], [5.909, 6.286, 7.14]], "Zn": [[2.579, 9.747, 7.694], [0.436, 1.652, 8.491], [4.144, 10.528, 2.026], [10.659, 2.677, 4.317], [5.76, 0.643, 4.384], [9.257, 6.36, 6.983], [5.917, 4.05, 9.752], [7.344, 5.51, 2.25], [8.094, 0.403, 7.314], [8.875, 0.301, 3.402], [6.377, 9.05, 2.53], [3.002, 1.824, 4.134], [0.461, 7.638, 5.013], [0.999, 4.078, 6.598], [5.508, 9.405, 6.855], [5.017, 6.898, 4.216], [0.595, 0.047, 5.725], [1.817, 6.9, 7.138], [3.034, 3.992, 9.14], [8.622, 3.248, 0.09], [4.108, 3.261, 1.595], [10.174, 5.072, 1.598], [8.0, 3.295, 3.744], [3.271, 9.044, 4.67], [0.25, 4.766, 9.206], [10.417, 9.316, 7.707], [5.39, 6.884, 0.907], [0.504, 7.543, 9.676]]}}, "run_times": ["r²SCAN response to a field in our DFT code, 4 runs (100 to 102 atoms): 27 to 34 s each on one H100."]}